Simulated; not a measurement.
{"formula": "HgSn2Br6", "space_group": "C2/m", "property": "Bader charges", "method": {"name": "r²SCAN+rVV10, with Bader's analysis of the density", "program": "our DFT code", "known_error": "In our tests on over 100 crystals, our DFT code's and VASP's mean charges of an element differed by 0.01 e in the median, and by about 0.3 e at most, in perchlorates, where our DFT code's match a calculation with all the electrons."}, "notes": ["Sites are numbered by element in the order of the structure's list, and are given only where an element's atoms differ by 0.05 e or more.", "A Bader charge is not an oxidation state: in a salt it's usually smaller, and in an alloy it also counts how the atoms share the space.", "Our own script averages the atoms' charges, and gives any maximum of the density on a bond between two like atoms of a non-metal or metalloid to those atoms.", "The values leave out spin–orbit coupling.", "The remaining notes are on the crystal's structure and ground state.", "The gap of a halide in r²SCAN+rVV10 is typically 25 to 35% too narrow, by our tests."], "caution": "The crystal's structure or ground state is in some doubt; see the notes after the results.", "values": {"mean_charges_e": {"Hg": 0.77, "Sn": 1.17, "Br": -0.52}, "charges_of_unlike_sites_e": {"Br1": -0.52, "Br2": -0.57, "Br3": -0.47}, "mean_basin_volumes_Å3": {"Hg": 21.5, "Sn": 23.9, "Br": 34.2}}, "structure": {"cell": {"a": 14.71, "b": 4.245, "c": 8.816, "beta": 87.23}, "sites": [["Hg", "2a", 0, 0, 0], ["Sn", "4i", 0.3794, 0, 0.6316], ["Br", "4i", -0.0352, 0, 0.3009], ["Br", "4i", 0.2471, 0, 0.324], ["Br", "4i", 0.369, 0, 0.9476]], "relaxed_in": "r²SCAN+rVV10", "starting_structure": "a calculated one from the Alexandria database"}, "ground_state": {"method": "r²SCAN+rVV10", "program": "our DFT code", "energy_above_hull_meV_per_atom": 15, "magnetic_order": "none"}, "notes_on_the_results": {"notes": ["The remaining notes are on the crystal's structure and ground state.", "The crystal's relaxation moved far from the starting structure."]}, "run_times": {"this_property": ["Our DFT code, r²SCAN+rVV10 single point with Bader charges (9 atoms, 144 k-points): 41 s on 4 vCPUs (Intel Xeon)."]}}